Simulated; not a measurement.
{"what": "The passage of one Ru atom through graphene with a four-atom hole (one C and its three neighbours).", "series": ["Metals through graphene with a four-atom hole (one C and its three neighbours) (the metal changes)", "Ru through openings in graphene (the opening changes)"], "method": "Plane-wave PAW DFT in our DFT code, with a smooth cutoff about 450 eV, Gaussian smearing of 0.05 eV, a dipole correction and a search for lower electronic states at each minimum and top. Structures, and every value that names no other method, are from r²SCAN+rVV10 on a shifted 2×2 k-mesh, at its own lattice constant. The values of HSE06+rVV10, rev-vdW-DF2, RPBE are single points at those structures, and not their own minima or saddles. HSE06's rVV10 has our DFT code's own fitted damping. RPBE has no dispersion. Each value under energies includes the change that r²SCAN+rVV10 gave on a shifted 4×4 k-mesh. The periodic cell is neutral, with one guest, and the sheet free-standing, with no substrate, metal film or field. Energies are static, with no zero-point or thermal terms, and with collinear spin and no spin–orbit coupling.", "search": "The learned potential PET-MAD-S 1.6 proposed the structures: it dropped the atom on up to ten spots of each face (or of one, where they're alike) and put it at 16 random places in the sheet, all within 3.0 Å of the defect's middle, and relaxed 3 ways through, of which 1 had its minima relaxed in DFT. The minima and tops given here were then relaxed in r²SCAN+rVV10, with every atom free and the cell fixed, the tops by a climbing elastic band. The atom was also dropped into the widest channel in r²SCAN+rVV10 itself. The path is the lowest over all those hops, which may be joined through copies by symmetry. Hops that looked far lower than the highest weren't climbed. No path was tried on which the atom stays behind in place of one of the sheet's, so a lower route may exist.", "lab_check": "The barriers are unchecked, as we found no measured one for a metal's passage through a known opening. Against related measurements, mostly on supported sheets or bulk crystals, r²SCAN+rVV10 missed two of our marks. Taking a top under the free atom's energy plus 0.3 eV as passable, it gave 4 of 5 reported outcomes (3 of them inferred with DFT's help), but not the only one that was blocked, Au at bilayer silica. For K on graphene it gave a binding 46% (0.46 eV) stronger, and a height just over 7% lower, than those on graphite, against marks of 25% and 7%. It met our marks on 6 bond lengths in graphene's holes (1.2% off on average; 4 are EXAFS fits of N-doped carbon powders) and on adatoms' sites and magnetism (5 of 6 right, but not Co's site).", "known_errors": "The search can miss a lower path or minimum. A second one, with other random starts and twice the effort, moved 5 of 58 random cases' barriers by over 0.1 eV: one down by 0.4 eV (53%), and four up by 8 to 14%. Another learned potential led DFT to a barrier over 0.1 eV lower in 2 of 27 (by 4 to 5%), and to such a deeper minimum in 1 of 28 (by 7% of its binding). Cells about twice as large moved 10 barriers by 0.05 eV on average (1.5% of their mean, but 45% of the smallest), and their binding energies by up to 7%, though the cases that depend most on the k-mesh weren't among them. In 4 cases VASP, on the same structures, differed by up to 0.02 eV in the barrier (at most 8%) and up to 0.13 eV in the binding energy (29% of that one).", "definitions": "A minimum counts if the guest has pulled none of the sheet's atoms from its place and lies within 3.8 Å of the defect's axis, or else only where no other was found. A landing is the lowest such one that an atom dropped from that side relaxed into, which can lie within the sheet, or at which the proposed paths stopped at over 0.5 Å from the middle on that side, if the way from there has the same top. A barrier is the path's top over that landing, so it leaves out the energy to get away again afterwards. The binding energy is the free atom's and the empty sheet's, less that of the deepest minimum that counts, which needn't lie on the path. A height is over the sheet's middle plane, as that lies about the atom. The solid metal is hcp Ru.", "empty_sheet": {"cell": "C68", "unstrained_lattice_constant_A": 2.455, "faces_are_alike": true, "widest_straight_channel_radius_to_the_nuclei_A": 2.25, "buckling_A": 0.0, "cell_moment_muB": {"r²SCAN+rVV10": 1.0, "HSE06+rVV10": 1.0, "rev-vdW-DF2": 0.0, "RPBE": 0.0}, "about_the_moments": "On the finer k-mesh r²SCAN+rVV10 gives the cell 1.22 μB, so these moments, and the splitting of any levels, come partly from the coarser one.", "work_function_of_the_upper_face_eV": 4.84, "about": "This is the lowest form that was found from starts near the plain cut. One whose atoms have hopped to other sites could be lower.", "largest_move_as_the_opening_relaxed_A": 0.43}, "free_atom_moment_muB": {"r²SCAN+rVV10": 4.0, "HSE06+rVV10": 4.0, "rev-vdW-DF2": 4.0, "RPBE": 4.0}, "outcome": "From above the atom relaxes as far as it does from below, so no barrier was found on the way in. What holds it back is the depth of its minimum. Another drop stopped further out, at a height of 1.0 Å and 0.6 eV higher in r²SCAN+rVV10, and the hop in from there wasn't climbed. In r²SCAN+rVV10 the opening holds the atom 4.3 eV more tightly than the perfect sheet does, so getting away costs more than passing.", "energies": {"barrier_from_above_eV": {"r²SCAN+rVV10": 0.0}, "binding_energy_eV": {"r²SCAN+rVV10": 5.7, "HSE06+rVV10": 5.36, "rev-vdW-DF2": 5.64, "RPBE": 4.34}, "deepest_minimum_over_the_solid_metal_eV": {"r²SCAN+rVV10": 0.98}, "deepest_minimum_over_an_adatom_on_the_perfect_sheet_eV": {"r²SCAN+rVV10": -4.26, "HSE06+rVV10": -4.0, "rev-vdW-DF2": -3.81, "RPBE": -3.42}}, "agreement": {"binding_energy": "The 4 functionals span 1.36 eV (24% of r²SCAN+rVV10's value), and agree on the sign."}, "landing_from_above": {"height_A": -0.0, "nearest_neighbours_A": {"C": [2.05, 2.05, 2.26, 2.26]}, "guest_hirshfeld_moment_muB": 1.21, "guest_bader_charge_e": 0.85, "sheet_bonds_opened": ["C–C from 1.74 to 2.47 Å", "C–C from 1.73 to 2.47 Å"], "largest_move_of_a_sheet_atom_A": 0.63, "cell_moment_muB": {"r²SCAN+rVV10": 0.99, "HSE06+rVV10": 1.0, "rev-vdW-DF2": 1.01, "RPBE": 1.01}, "about_the_moments": "On the finer k-mesh r²SCAN+rVV10 gives the cell 0.29 μB, so these moments, and the splitting of any levels, come partly from the coarser one.", "work_function_of_the_upper_face_eV": 4.65}, "structures": {"about": "Cartesian positions in Å, from r²SCAN+rVV10, of the guest and of 24 of the sheet's atoms about its way.", "cell": [[14.728, 0.0, 0.0], [-7.364, 12.755, 0.0], [0.0, 0.0, 14.0]], "empty": ["C -0.87 2.08 0.00", "C -1.16 3.49 0.00", "C 1.37 -1.79 0.00", "C 2.44 -2.75 0.00", "C 2.23 -0.29 0.00", "C 3.61 -0.74 0.00", "C 0.87 2.08 0.00", "C 2.08 1.20 0.00", "C 0.00 4.28 0.00", "C 1.16 3.49 0.00", "C 3.71 -2.14 0.00", "C 4.84 -0.02 0.00", "C 3.50 2.02 0.00", "C 2.41 4.20 0.00", "C 3.61 3.46 0.00", "C -3.61 -0.74 0.00", "C -3.71 -2.14 0.00", "C -2.44 -2.76 0.00", "C -2.24 -0.28 0.00", "C -3.50 2.02 0.00", "C -2.09 1.21 0.00", "C 0.00 -4.04 0.00", "C -1.37 -1.79 0.00", "C 0.00 -2.41 0.00"], "landing_from_above": ["Ru 0.44 0.25 -0.01", "C -1.10 1.91 0.00", "C -1.17 3.37 -0.01", "C 1.10 -1.91 0.00", "C 2.33 -2.70 -0.01", "C 2.48 0.14 -0.01", "C 3.65 -0.64 -0.01", "C 1.36 2.08 -0.01", "C 2.63 1.52 -0.01", "C 0.02 4.17 -0.01", "C 1.27 3.48 -0.01", "C 3.62 -2.07 -0.01", "C 4.92 0.04 -0.01", "C 3.82 2.21 -0.01", "C 2.49 4.24 -0.01", "C 3.76 3.60 -0.01", "C -3.70 -0.80 0.02", "C -3.80 -2.20 0.02", "C -2.54 -2.81 0.02", "C -2.38 -0.32 0.01", "C -3.59 1.99 0.01", "C -2.31 1.18 0.01", "C -0.07 -4.10 0.01", "C -1.47 -1.90 0.01", "C -0.14 -2.59 0.01"]}, "run_times": ["relaxation with r²SCAN+rVV10 in our DFT code (2 atoms): 4 s on 8 vCPUs (AMD EPYC).", "starting structures, relaxed by the learned potential PET-MAD-S 1.6 (68 atoms): 57 s on 4 vCPUs (AMD EPYC).", "r²SCAN+rVV10 relaxations in our DFT code, with searches for lower electronic states, 24 runs (68 to 69 atoms): 73 to 236 s each on 16 vCPUs (AMD EPYC).", "a search for resting places and paths, by the learned potential PET-MAD-S 1.6 (69 atoms): 666 s on 8 vCPUs (AMD EPYC).", "single points in our DFT code, with searches for lower electronic states, by r²SCAN+rVV10, rev-vdW-DF2, RPBE, 3 runs (1 to 69 atoms): 30 to 326 s each on 16 vCPUs (AMD EPYC).", "HSE06+rVV10 single point in our DFT code, started from r²SCAN+rVV10's, with searches for lower electronic states, 3 runs (1 to 69 atoms): 23 to 51 s each on one H200.", "r²SCAN+rVV10 relaxation of the solid metal in our DFT code (2 atoms): 10 s on 8 vCPUs (AMD EPYC)."]}